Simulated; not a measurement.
{"formula": "Ta2WCr", "space_group": "P4/mmm", "property": "orbital make-up of the electronic states", "method": {"name": "r²SCAN, with Löwdin's projections of the states", "program": "our DFT code", "known_error": "In our tests on 61 crystals, our DFT code and VASP agreed within 0.05 eV on a centre and 1 point on a share nine times in ten, but another choice of orbitals often changes a share by 10 to 60% of itself, and typically moves a centre by 0.1 eV, or by 0.3 for an early metal's d and 0.7 for a metal's p."}, "notes": ["Our DFT code projects the states on free atoms' orbitals, made orthogonal by Löwdin's method, and our own script averages over energy, so counts and shares are approximate.", "A shell's centre is the mean energy of the middle 80% of its filled states, over all its element's atoms, and its marks are the means around their 10% and 90% points. Its count includes its share of the bonds, so a formally empty shell has one too.", "Energies are from the Fermi level, and states are counted down to −17 eV. A shell may have gaps between its marks, so its centre is a mean and needn't be a level. Weight in a distant band can pull a mark far out, and the centre too.", "Densities of states are of both spins, and are converged to about 5%, except beside narrow peaks and in dips. Those at the Fermi level are averaged over about 0.1 eV, so beside a steep edge they take in its tail.", "The rest of the states lies in shells that aren't named, such as most elements' outer s, or in no orbital, as between the atoms. Most metals' empty p shells aren't projected on, so their neighbours' counts and shares take in part of that weight.", "These states are calculated without spin–orbit coupling, which would split Ta 5d and W 5d.", "The remaining notes are on the crystal's structure and ground state.", "r²SCAN puts the magnetic metals Cr, Fe and Co too low in energy beside many of their compounds, so one that has been made can seem unstable, most of all where that element is among its competing phases.", "r²SCAN can give a metal moments that are too large, or that the real one lacks, and can choose the wrong order."], "values": {"filled_shells": {"Ta 5d": {"electrons_per_atom": 4.0, "centre_eV": -2.16, "lower_mark_eV": -4.2, "upper_mark_eV": -0.6}, "W 5d": {"electrons_per_atom": 5.0, "centre_eV": -2.15, "lower_mark_eV": -4.2, "upper_mark_eV": -0.5}, "Cr 3d": {"electrons_per_atom": 5.2, "centre_eV": -1.46, "lower_mark_eV": -3.4, "upper_mark_eV": -0.4}}, "states_at_the_fermi_level_per_eV_per_atom": 0.78, "mean_states_per_eV_per_atom_in_ranges_from_the_fermi_level": {"−1.5 to 0 eV": 1.39, "−0.3 to 0 eV": 0.97, "0 to 0.3 eV": 0.67, "0 to 1.5 eV": 0.44}, "shares_at_the_fermi_level_percent": {"Cr 3d": 32, "Ta 5d": 30, "W 5d": 22, "the rest": 15}, "states_at_the_fermi_level_per_eV_per_atom_of_its_element": {"Ta 5d": 0.47, "W 5d": 0.7, "Cr 3d": 1.01}}, "structure": {"cell": {"a": 3.168, "c": 6.326}, "sites": [["Ta", "2g", 0, 0, 0.2582], ["W", "1c", 0.5, 0.5, 0], ["Cr", "1d", 0.5, 0.5, 0.5]], "relaxed_in": "r²SCAN", "starting_structure": "a calculated one from the Alexandria database"}, "ground_state": {"method": "r²SCAN", "program": "our DFT code", "energy_above_hull_meV_per_atom": 77, "magnetic_order": "antiferromagnetic"}, "notes_on_the_results": {"notes": ["Within 1.5 eV of the Fermi level the density of states, per eV and atom and averaged over about 0.1 eV, is highest (1.75) at −0.80 eV. It stays above half of that from −2.28 to −0.08 eV, which reaches beyond those 1.5 eV. Within 1.5 eV of the Fermi level it is lowest (0.24) at +1.20 eV."]}, "run_times": {"this_property": ["Our DFT code, r²SCAN single point with density of states (8 atoms, 363 k-points, 2,646-point k-mesh for the density of states, spin-polarised): 21 s on 16 vCPUs (AMD EPYC)."]}}